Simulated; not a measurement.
{"formula": "Ag2S2O7", "space_group": "P-1", "property": "surface energy and band edges", "of": {"face": "(0 0 1)", "termination": "half a plane of O, with half a plane of O at 1.20 Å and S at 1.39 Å beneath it as cut"}, "method": {"name": "r²SCAN on a slab, with HSE06 for the band edges that are marked so", "program": "dft", "known_error": "In our tests on ten faces, ionisation energies were on average 0.4 eV off in HSE06 and 0.8 in r²SCAN, and up to 1.1 and 1.7 too low (MgO), and seven faces' affinities 0.3 and 0.4 eV off on average, and up to 0.9 and 1.2; the surface energy is untested."}, "notes": ["The cut isn't flat, but goes round some atoms.", "The slab is bare and stoichiometric. A learned potential (PET-OMat) chose its cut and starting positions, from which r²SCAN relaxed it, with its middle held. A reconstruction may have been missed.", "The remaining notes are on the crystal's structure and ground state.", "r²SCAN puts Cu's and Ag's filled d levels too high, so such a compound's gap is typically 0.8 to 1.5 eV too narrow, and can close."], "values": {"surface_energy_J_per_m2": 0.24, "ionisation_energy_eV": 7.83, "electron_affinity_eV": 4.84, "ionisation_energy_hse06_eV": 8.84, "electron_affinity_hse06_eV": 4.41, "gap_at_face_eV": 2.99, "tensile_surface_stress_averaged_over_directions_N_per_m": 0.5, "outer_atoms_move_out_from_slab_middle_A": {"O": -0.12}}, "structure": {"cell": {"a": 6.783, "b": 6.818, "c": 6.924, "alpha": 87.13, "beta": 63.37, "gamma": 85.08}, "sites": [["Ag", "2i", 0.2022, 0.3806, 0.2889], ["Ag", "2i", 0.205, 0.8697, 0.9328], ["S", "2i", 0.2895, 0.3759, 0.777], ["S", "2i", 0.3012, 0.8766, 0.3793], ["O", "2i", 0.1431, 0.9025, 0.6031], ["O", "2i", 0.1612, 0.4405, 0.663], ["O", "2i", 0.1804, 0.2393, 0.9578], ["O", "2i", 0.2374, 0.7498, 0.2573], ["O", "2i", 0.3836, 0.5313, 0.8376], ["O", "2i", 0.3941, 0.0557, 0.2632], ["O", "2i", 0.4931, 0.2481, 0.5909]], "relaxed_in": "r²SCAN", "starting_structure": "a calculated one from the Materials Project", "slab": {"atoms": 66, "thickness_A": 18.6, "surface_cell": {"a": 6.78, "b": 6.82, "gamma": 85.1}}}, "ground_state": {"method": "r²SCAN", "program": "dft", "energy_above_hull_meV_per_atom": 0, "magnetic_order": "none"}, "notes_on_the_results": {"notes": ["The cut breaks 8.7 Ag–O (2.50 to 2.53 Å) bonds per nm², besides 4.3 Ag–O (2.97 Å) contacts, for the two new faces together.", "Another cut of this face gives 0.27 J/m²."]}, "run_times": {"this_property": ["The learned potential PET-OMat, first guess at the structure, which DFT may not use (22 atoms): 12 s on 4 vCPUs (Intel Xeon).", "The learned potential PET-OMat, screening and relaxations of candidate slabs, 3 runs (at most 128 atoms): from 2.3 min (1 face) to 12 min (14 faces) on 16 vCPUs, summing to 18 min.", "r²SCAN relaxation in a fixed cell, 10 runs (9 k-points, cell with vacuum): from 27 s (44 atoms, 7 steps) to 80 s (66 atoms, 15 steps) on 16 vCPUs (AMD EPYC), summing to 7.7 min.", "r²SCAN single point, 10 runs (9 k-points, cell with vacuum): from 13 s (44 atoms) to 26 s (66 atoms) on 16 vCPUs (AMD EPYC), summing to 3.1 min.", "r²SCAN single point, 8 runs: from 20 s (22 atoms, 36 k-points) to 34 s (44 atoms, 4 k-points, cell with vacuum) on 4 vCPUs (AMD EPYC), summing to 3.7 min.", "r²SCAN single point with band energies, 5 runs (66 atoms, 9 k-points, bands at 20 k-points, cell with vacuum): 40 to 47 s each on 16 vCPUs (AMD EPYC), summing to 3.6 min.", "r²SCAN single point with band energies, 2 runs (22 atoms, bands at 1 k-point): 12 s (3×3×3 k-mesh) and 20 s (36 k-points) on 4 vCPUs (AMD EPYC).", "HSE06 single point with band energies (22 atoms, 36 k-points, bands at 2 k-points): 41 s on 16 vCPUs (AMD EPYC).", "HSE06 single point, 5 runs (44 atoms, 4 k-points, cell with vacuum): 5.2 to 11 min each on 16 vCPUs (AMD EPYC), summing to 36 min.", "Together these used 19 vCPU-hours.", "These runs were for 5 cuts of its faces together."]}}